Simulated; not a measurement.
{"formula": "RbSiH5", "space_group": "Ima2", "property": "band gap", "method": {"name": "HSE06, without phonons or spin–orbit coupling, but for the values that name the coupling", "program": "dft", "known_error": "In our tests on 150 semiconductors to which it gave 1 to 4 eV, HSE06 missed the measured gap by 0.3 eV on average, and was up to about 1 eV too narrow in ionic ones."}, "notes": ["HSE06's band edges were sought on its k-mesh, at points where the ground state's bands lie at or near their edges, and where its own levels pointed to a narrower gap. So a place that symmetry doesn't fix is usually taken from those bands, and is only rough.", "Coordinates of k are in the reciprocal axes of the conventional cell."], "structure": {"cell": {"a": 9.576, "b": 7.783, "c": 5.07}, "sites": [["Rb", "4a", 0, 0, 0], ["Si", "4b", 0.25, 0.0985, 0.4921], ["H", "4b", 0.25, 0.2276, 0.2063], ["H", "4b", 0.25, 0.5159, 0.2398], ["H", "4b", 0.25, 0.5536, 0.795], ["H", "8c", 0.0897, 0.1297, 0.4867]], "relaxed_in": "r²SCAN", "starting_structure": "a calculated one from the Alexandria database"}, "values": {"band_gap_eV": 3.32, "gap_type": "indirect", "valence_top_at": "near k = (0, 0, 0.56)", "conduction_bottom_at": "zone-boundary point k = (1, 0, 0)", "least_direct_gap_eV": 3.7, "least_direct_gap_at": "zone-boundary point k = (1, 0, 0)", "band_gap_with_spin_orbit_eV": 3.32}, "ground_state": {"method": "r²SCAN", "program": "dft", "energy_above_hull_meV_per_atom": 38, "band_gap_eV": 2.74, "magnetic_order": "none"}, "notes_on_the_results": {"notes": ["Spin–orbit coupling doesn't change the gap in r²SCAN on this structure, and so is taken not to change HSE06's."]}, "run_times": {"this_property": ["HSE06 single point with band energies (14 atoms, 45 k-points, bands at 7 k-points): 15 s on 16 vCPUs (Intel Xeon).", "r²SCAN+SOC single point with band energies (14 atoms, 45 k-points, with a search for the band edges over many further k-points): 11 s on 16 vCPUs (Intel Xeon).", "Together these used 6.9 vCPU-minutes.", "Of these, the runs added for a study of the band edges with spin–orbit coupling (methods run: r²SCAN+SOC) used 2.9 vCPU-minutes.", "A calculation may also rest on runs that weren't added for it."]}}